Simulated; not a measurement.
{"material": "amorphous La₄₂Ta₃₁Ge₂₇ oxide", "family": "optical oxide films and glasses", "design": {"base": "La", "second": "Ge", "second_percent": 27, "third": "Ta", "third_percent": 31, "fourth": null, "fourth_percent": 0}, "nominal_atomic_percent": {"Ge": 9.17, "La": 14.26, "O": 66.04, "Ta": 10.53}, "method": "One cell of this glass, which learned potentials quenched from the melt and DFT then relaxed. One cell's values scatter about the glass's. Springs kept the hot anions from pairing. So fast a quench leaves more disorder than a real glass has, and the composition may really crystallise or unmix. VASP then calculated the cells in r²SCAN+rVV10 at one k-point, without spin. A cell counts as relaxed if no force is over 0.15 eV/Å. A learned potential proposes how the ions follow a strain or a field, and directions in which it slides are pinned. That can leave one cell's modulus a fifth too high. The moduli are Voigt's averages, an upper bound. Neighbours are counted within 1.32 times the cation's usual distance to its three nearest anions, and their means are over the cations. The mean bond length averages each kind of bond's median. The formation energy is from the elements' crystals and molecules, whose runs had their own cutoff and k-meshes, with no correction. The electrons' responses are plain r²SCAN's. The spectrum is of independent electrons on a finer mesh, with the empty bands raised by HSE06's shift. Tauc's line is fitted where α is 30,000 to 200,000 per cm, and no gap is given where it ends well below the cells' lowest transitions. The index is at 633 nm, from ε∞ in a finite field, with that spectrum's dispersion.", "check_against_measurements": {"summary": "Against measurements on dense films and bulk glasses of oxides and oxynitrides, this method's mean error, and its root-mean-square error in a change, were: density 1% low and 5% (45 cases); Young's modulus 18% low and 21% (29 cases); index 1% high and 3% (34 cases); dielectric constant κ 3% low and 37% (76 cases); Tauc gap 13% low and 23% (31 cases, and 1 with no value). Over amorphous materials of all sorts, they were 1% high and 2% for 50 bond lengths, and 1% high and 13% for 53 coordination numbers. No formation energy or thermal conductivity was compared.", "properties": {"density": {"bar": "met", "least_change_taken_as_resolved": "12%"}, "Young's modulus": {"bar": "missed, with an error in a change of 21% (23% among films), against a bar of 11% and 64% for predicting no change", "least_change_taken_as_resolved": "26%"}, "refractive index": {"bar": "missed, with an error in a change of 4.1% among films, against a bar of 3.5% and 19% for predicting no change", "least_change_taken_as_resolved": "7%"}, "dielectric constant κ": {"bar": "missed, with an error in a change of 37% (45% among films), against a bar of 15% and 90% for predicting no change", "least_change_taken_as_resolved": "57%"}, "Tauc gap": {"bar": "missed, with an error in a change of 23%, against a bar of 9% and 39% for predicting no change", "least_change_taken_as_resolved": "26%"}, "mean bond length": {"bar": "missed, with an error in a change of 2.7% among films, against a bar of 2% and 22% for predicting no change", "least_change_taken_as_resolved": "4%"}, "mean coordination number": {"bar": "missed, with an error in a change of 13% (15% among films), against a bar of 10% and 69% for predicting no change", "least_change_taken_as_resolved": "17%"}}}, "known_limit": "In the comparison with measurements, five of nine films with much La or Zr had a calculated κ of 1.6 to 1.8 times the measured one, though two of LaLuO₃ had a third too little. So a rise in κ that comes from adding either may not be real.", "atoms_in_the_cell": {"Ge": 9, "La": 13, "O": 65, "Ta": 11}, "density_g_per_cm3": 6.322, "youngs_modulus_gpa": 82.678, "mean_coordination": 5.909, "mean_bond_length_angstrom": 2.178, "formation_energy_ev_per_atom": -3.011, "static_dielectric_constant": 16.688, "refractive_index": 1.977, "tauc_gap_ev": 5.155, "bulk_modulus_gpa": 73.978, "shear_modulus_gpa": 31.467, "electronic_dielectric_constant": 3.789, "hse06_gap_between_levels_at_gamma_ev": 4.77, "failures": [], "structure_from_the_learned_potential": {"cubic_cell_side_angstrom": 11.331, "positions_angstrom": {"Ge": [[10.127, 5.142, 10.163], [2.043, 0.025, 10.588], [7.225, 5.649, 9.432], [9.429, 1.82, 5.418], [3.438, 8.083, 4.423], [0.549, 7.635, 5.995], [9.894, 5.999, 3.093], [3.62, 2.639, 6.239], [1.78, 6.529, 2.087]], "La": [[6.679, 2.145, 8.259], [8.847, 5.239, 6.584], [6.553, 2.402, 3.956], [5.17, 1.869, 0.67], [4.092, 4.585, 9.416], [4.337, 8.057, 0.811], [11.21, 8.676, 0.111], [9.756, 2.385, 1.713], [0.968, 4.47, 4.6], [0.262, 2.746, 8.438], [10.639, 10.255, 7.64], [6.953, 5.028, 1.198], [7.055, 7.53, 4.268]], "O": [[6.367, 0.448, 2.503], [6.72, 0.56, 10.224], [8.391, 4.95, 10.588], [8.783, 1.767, 3.831], [3.36, 0.949, 2.277], [10.741, 0.289, 2.607], [3.169, 6.815, 8.562], [4.117, 9.686, 4.664], [6.169, 9.408, 6.408], [0.817, 8.302, 7.648], [1.369, 5.005, 1.157], [10.235, 4.282, 3.318], [5.794, 0.835, 5.644], [4.482, 2.921, 7.693], [7.0, 4.573, 8.089], [8.447, 9.853, 3.432], [4.974, 3.502, 2.45], [1.327, 2.188, 3.92], [4.061, 9.003, 9.855], [1.709, 4.158, 9.568], [0.941, 2.195, 1.393], [8.183, 2.732, 6.264], [0.293, 6.555, 3.121], [10.719, 6.679, 10.585], [2.203, 7.406, 5.466], [6.798, 9.399, 9.167], [11.258, 6.029, 6.13], [3.385, 3.362, 0.09], [3.179, 0.924, 5.837], [3.784, 0.291, 10.516], [10.342, 0.245, 5.452], [1.481, 10.824, 0.857], [9.567, 1.28, 10.939], [8.355, 10.251, 0.604], [9.933, 9.9, 9.826], [2.798, 8.045, 2.791], [8.741, 6.434, 1.891], [1.98, 7.47, 0.583], [3.39, 9.506, 7.183], [4.236, 3.682, 4.971], [10.116, 4.624, 8.473], [5.654, 10.095, 0.427], [5.82, 3.204, 10.201], [4.708, 6.878, 4.54], [10.811, 3.728, 10.975], [5.862, 6.139, 10.408], [10.878, 8.959, 2.408], [9.136, 6.548, 4.583], [6.142, 8.603, 2.407], [8.166, 6.989, 8.781], [5.083, 11.296, 8.089], [7.481, 2.902, 1.674], [1.904, 3.026, 6.445], [8.882, 8.942, 6.863], [1.33, 1.552, 10.171], [6.538, 5.105, 3.84], [7.009, 6.864, 6.49], [1.528, 9.898, 9.665], [4.855, 6.057, 1.841], [0.861, 0.646, 7.354], [10.912, 2.661, 5.891], [8.802, 0.541, 8.363], [1.297, 11.018, 4.218], [2.677, 5.446, 3.291], [11.039, 8.989, 5.245]], "Ta": [[7.368, 8.355, 7.599], [4.79, 10.702, 6.194], [8.654, 11.276, 10.181], [1.534, 3.521, 0.067], [1.598, 0.727, 2.457], [4.624, 5.059, 3.468], [7.057, 10.183, 1.938], [1.126, 1.107, 5.53], [2.626, 8.536, 8.512], [5.332, 10.473, 9.83], [10.355, 10.112, 3.676]]}}, "structure_relaxed_by_dft": {"cubic_cell_side_angstrom": 11.297, "positions_angstrom": {"Ge": [[10.083, 5.131, 10.124], [2.036, 0.018, 10.552], [7.171, 5.64, 9.407], [9.396, 1.796, 5.411], [3.419, 8.068, 4.415], [0.545, 7.571, 5.968], [9.873, 5.972, 3.095], [3.617, 2.596, 6.216], [1.775, 6.517, 2.096]], "La": [[6.648, 2.156, 8.221], [8.791, 5.223, 6.547], [6.551, 2.426, 3.955], [5.164, 1.875, 0.675], [4.051, 4.583, 9.384], [4.324, 8.044, 0.795], [11.173, 8.637, 0.103], [9.732, 2.353, 1.703], [0.991, 4.425, 4.582], [0.228, 2.709, 8.431], [10.604, 10.18, 7.609], [6.919, 5.022, 1.204], [7.032, 7.565, 4.284]], "O": [[6.343, 0.465, 2.532], [6.715, 0.601, 10.17], [8.347, 4.944, 10.559], [8.759, 1.715, 3.819], [3.366, 0.912, 2.242], [10.725, 0.263, 2.58], [3.182, 6.787, 8.549], [4.112, 9.67, 4.642], [6.193, 9.432, 6.363], [0.811, 8.245, 7.625], [1.346, 4.994, 1.182], [10.199, 4.246, 3.353], [5.732, 0.938, 5.669], [4.446, 2.923, 7.682], [6.94, 4.571, 8.053], [8.419, 9.821, 3.432], [4.986, 3.503, 2.433], [1.321, 2.149, 3.91], [4.068, 8.995, 9.8], [1.687, 4.134, 9.534], [0.947, 2.175, 1.398], [8.15, 2.744, 6.231], [0.298, 6.532, 3.147], [10.696, 6.676, 10.475], [2.215, 7.356, 5.475], [6.813, 9.414, 9.143], [11.208, 5.964, 6.102], [3.377, 3.384, 0.105], [3.157, 0.879, 5.825], [3.776, 0.315, 10.465], [10.324, 0.225, 5.435], [1.483, 10.763, 0.852], [9.588, 1.298, 10.867], [8.338, 10.308, 0.614], [9.897, 9.861, 9.79], [2.767, 8.03, 2.786], [8.757, 6.381, 1.845], [1.985, 7.444, 0.569], [3.398, 9.484, 7.143], [4.204, 3.666, 4.952], [10.039, 4.566, 8.444], [5.643, 10.108, 0.432], [5.821, 3.242, 10.185], [4.698, 6.863, 4.526], [10.767, 3.736, 10.975], [5.81, 6.16, 10.382], [10.833, 8.89, 2.393], [9.093, 6.556, 4.563], [6.136, 8.564, 2.381], [8.13, 6.977, 8.766], [5.071, 11.282, 8.06], [7.485, 2.901, 1.657], [1.89, 2.969, 6.425], [8.866, 8.87, 6.803], [1.318, 1.552, 10.16], [6.538, 5.097, 3.849], [6.935, 6.848, 6.487], [1.528, 9.856, 9.621], [4.824, 6.047, 1.835], [0.861, 0.602, 7.36], [10.882, 2.627, 5.898], [8.825, 0.573, 8.305], [1.289, 10.943, 4.209], [2.678, 5.432, 3.298], [11.024, 8.943, 5.222]], "Ta": [[7.342, 8.34, 7.577], [4.773, 10.7, 6.173], [8.641, 11.265, 10.128], [1.52, 3.506, 0.081], [1.602, 0.695, 2.463], [4.613, 5.055, 3.478], [7.034, 10.172, 1.943], [1.103, 1.078, 5.535], [2.618, 8.506, 8.471], [5.326, 10.464, 9.803], [10.341, 10.059, 3.666]]}}, "run_times": ["melt and quench on the learned potential PET-MAD-S 1.6 (with VASP's single points, to correct its pressure), 6 runs (97 to 103 atoms): 7,733 to 12,405 s each on 4 vCPUs (AMD EPYC).", "r²SCAN+rVV10 relaxation in VASP, 6 runs (97 to 103 atoms): 674 to 10,250 s each on 16 vCPUs (AMD EPYC, Intel Xeon).", "r²SCAN response to a field in VASP, 4 runs (97 to 103 atoms): 2,422 to 4,759 s each on 16 vCPUs (AMD EPYC, Intel Xeon).", "r²SCAN+rVV10 force constants in VASP, 4 runs (97 to 103 atoms): 1,646 to 2,593 s each on 16 vCPUs (AMD EPYC, Intel Xeon).", "r²SCAN+rVV10 elastic constants in VASP, 6 runs (97 to 103 atoms): 2,486 to 6,959 s each on 16 vCPUs (AMD EPYC, Intel Xeon).", "HSE06 levels in VASP, 4 runs (97 to 103 atoms): 419 to 588 s each on 16 vCPUs (AMD EPYC, Intel Xeon).", "r²SCAN optical spectrum in VASP, 4 runs (97 to 103 atoms): 819 to 1,681 s each on 16 vCPUs (AMD EPYC, Intel Xeon)."]}